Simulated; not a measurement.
{"formula": "CsMnP4O12", "space_group": "P2_1", "property": "refractive index and optical absorption", "method": {"name": "r²SCAN+U by independent particles, moved to HSE06's gap, without excitons, local fields, phonons or spin–orbit coupling", "program": "dft", "known_error": "We have no test on magnets, and in our tests on 54 other crystals with direct gaps over 1.2 eV, it missed the refractive index measured below the gap by 3% on average."}, "notes": ["In a magnet one shift for all transitions is crude, and those within an ion's own shell, which colour many such crystals, are missing.", "The onsets share the error of HSE06's gap. In our tests on 44 magnetic insulators of 3d metals, HSE06 missed the measured gap, mostly an edge of absorption, by 0.7 eV on average, and was usually too wide.", "The remaining notes are on the crystal's structure and ground state.", "In our tests on oxides, the gap in r²SCAN with a U missed measured ones by 0.5 eV on average, and was about as often too wide as too narrow.", "r²SCAN+U can choose the wrong magnetic order, or give one to a crystal that really has none."], "caution": "Some of these results are doubtful; see the notes after them.", "values": {"refractive_index_at_long_wavelengths": 1.61, "electronic_permittivity": 2.6, "refractive_index_at_589_nm": 1.63, "refractive_index_at_589_nm_by_polarisation": {"along b": 1.6, "at 37° from a": 1.63, "at 49° from c": 1.67}, "birefringence_at_long_wavelengths": 0.059, "birefringence_at_589_nm": 0.07, "abbe_number": 42, "onset_of_direct_absorption_at_1_per_μm_eV": 4.11, "onset_above_band_gap_eV": 0.54, "onset_of_direct_absorption_at_10_per_μm_eV": 4.43, "direct_absorption_at_589_nm_per_μm": 0, "efficiency_of_an_ideal_solar_cell_0.5_μm_thick_by_direct_absorption_percent": 0.2}, "structure": {"cell": {"a": 5.242, "b": 13.626, "c": 7.447, "beta": 102.32}, "sites": [["Cs", "2a", 0.1137, -0.0011, 0.3323], ["Mn", "2a", 0.0021, 0.2653, 0.0141], ["P", "2a", 0.2896, 0.6796, 0.3617], ["P", "2a", 0.3654, 0.3213, 0.4037], ["P", "2a", 0.4964, 0.9052, 0.9277], ["P", "2a", 0.5004, 0.6254, 0.0532], ["O", "2a", 0.1268, 0.2807, 0.2739], ["O", "2a", 0.135, 0.7602, 0.2456], ["O", "2a", 0.1594, 0.5904, 0.404], ["O", "2a", 0.2387, 0.897, 0.9769], ["O", "2a", 0.2467, 0.1327, 0.0038], ["O", "2a", 0.2736, 0.6817, 0.9394], ["O", "2a", 0.284, 0.3433, 0.9666], ["O", "2a", 0.337, 0.3757, 0.5675], ["O", "2a", 0.3967, 0.5147, 0.0425], ["O", "2a", 0.4431, 0.7283, 0.5477], ["O", "2a", 0.4684, 0.153, 0.7362], ["O", "2a", 0.4702, 0.8871, 0.7134]], "relaxed_in": "r²SCAN+U (U = 1.7 eV on Mn)", "starting_structure": "a measured one from the Crystallography Open Database"}, "ground_state": {"method": "r²SCAN+U", "program": "dft", "energy_above_hull_meV_per_atom": 0, "magnetic_order": "ferromagnetic", "kind_of_order_is_decided_in_this_method": false}, "notes_on_the_results": {"notes": ["Every transition is moved up by 1.64 eV, which makes the least direct gap 3.59 eV, as in HSE06. That is also its band gap, to within 0.02 eV.", "The transition across r²SCAN+U's least direct gap, at Γ, is forbidden or nearly so: its Kane energy 2|p|²/m is under 0.01 eV. No transition at that point up to 3.0 eV higher has a mean Kane energy of 1 eV.", "Direct absorption that is under 1 per μm, but can still matter in a thick piece, begins at the least direct gap of 3.59 eV.", "Some polarisation reaches 1 per μm at 3.62 eV, but from 3.72 to 4.09 eV none does, and only at 4.42 eV do they all. The first polarisation lies nearly perpendicular to the bc plane and the last at 19° from a, 28° apart. In between, the strongest absorption falls back to 0.00 per μm, at 3.92 eV.", "Up to 11 eV, the mean ε₂, smoothed, has peaks of 0.72 at 4.5 eV, 0.79 at 5.0 eV and 0.90 at 7.9 eV.", "A weaker band lies below the main absorption, and the onset at 1 per μm may be either's.", "The remaining notes are on the crystal's structure and ground state.", "The magnetic order is undecided, since the lowest states are too close to rank with confidence."]}, "run_times": {"this_property": ["HSE06 single point with band energies (36 atoms, 16 k-points, bands at 6 k-points, spin-polarised): 2.4 min on 32 vCPUs (AMD EPYC).", "r²SCAN+U single point with independent-particle optics, 2 runs (36 atoms, 80 k-points, spin-polarised): 2.7 min (1 k-point for the optics, 62 empty bands) and 51 min (120 empty bands) on 16 vCPUs.", "Together these used 15 vCPU-hours."]}}